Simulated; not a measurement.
{"formula": "La2InBi", "space_group": "Cmcm", "property": "orbital make-up of the electronic states", "method": {"name": "r²SCAN+rVV10, with Löwdin's projections of the states", "program": "our DFT code", "known_error": "In our tests on 61 crystals, our DFT code and VASP agreed within 0.05 eV on a centre and 1 point on a share nine times in ten, but another choice of orbitals often changes a share by 10 to 60% of itself, and typically moves a centre by 0.1 eV, or by 0.3 for an early metal's d and 0.7 for a metal's p."}, "notes": ["Our DFT code projects the states on free atoms' orbitals, made orthogonal by Löwdin's method, and our own script averages over energy, so counts and shares are approximate.", "A shell's centre is the mean energy of the middle 80% of its filled states, over all its element's atoms, and its marks are the means around their 10% and 90% points. Its count includes its share of the bonds, so a formally empty shell has one too.", "Energies are from the Fermi level, and states are counted down to −12 eV, or −17 for La 5d, In 5s, In 5p, Bi 6s and Bi 6p. A shell may have gaps between its marks, so its centre is a mean and needn't be a level. Weight in a distant band can pull a mark far out, and the centre too.", "Densities of states are of both spins, and are converged to about 5%, except beside narrow peaks and in dips. Those at the Fermi level are averaged over about 0.1 eV, so beside a steep edge they take in its tail.", "The rest of the states lies in shells that aren't named, such as most elements' outer s, or in no orbital, as between the atoms. Most metals' empty p shells aren't projected on, so their neighbours' counts and shares take in part of that weight.", "The d shell of La is wide enough to take in part of the neighbours' states, so its weight in the filled states and at the Fermi level can be too high.", "The f shell of La is empty in the free atom, so its count is mixed in from other states, and its weight in the filled states and at the Fermi level depends much on the projection.", "These states are calculated without spin–orbit coupling, which would split Bi 6p and In 5p."], "structure": {"cell": {"a": 4.777, "b": 25.448, "c": 4.606}, "sites": [["La", "4c", 0, 0.0615, 0.25], ["La", "4c", 0, 0.3173, 0.25], ["In", "4c", 0, 0.462, 0.25], ["Bi", "4c", 0, 0.1884, 0.25]], "relaxed_in": "r²SCAN+rVV10", "starting_structure": "a calculated one from the Alexandria database"}, "values": {"filled_shells": {"La 5d": {"electrons_per_atom": 1.9, "centre_eV": null, "lower_mark_eV": null, "upper_mark_eV": -0.4}, "La 4f": {"electrons_per_atom": 0.1, "centre_eV": -1.25, "lower_mark_eV": -3.3, "upper_mark_eV": -0.3}, "In 5s": {"electrons_per_atom": 1.2, "centre_eV": -5.14, "lower_mark_eV": -6.6, "upper_mark_eV": -2.9}, "In 5p": {"electrons_per_atom": 2.3, "centre_eV": -1.23, "lower_mark_eV": -4.2, "upper_mark_eV": -0.3}, "Bi 6s": {"electrons_per_atom": 1.6, "centre_eV": -10.52, "lower_mark_eV": -10.7, "upper_mark_eV": -10.4}, "Bi 6p": {"electrons_per_atom": 3.7, "centre_eV": -2.03, "lower_mark_eV": -3.0, "upper_mark_eV": -1.2}}, "states_at_the_fermi_level_per_eV_per_atom": 0.42, "mean_states_per_eV_per_atom_in_ranges_from_the_fermi_level": {"−1.5 to 0 eV": 0.77, "−0.3 to 0 eV": 0.4, "0 to 0.3 eV": 0.65, "0 to 1.5 eV": 0.78}, "shares_at_the_fermi_level_percent": {"La 5d": 75, "In 5p": 14, "La 4f": 4, "Bi 6p": 3, "the rest": 3}, "states_at_the_fermi_level_per_eV_per_atom_of_its_element": {"La 5d": 0.62, "La 4f": 0.037, "In 5s": 0.004, "In 5p": 0.23, "Bi 6s": 0.001, "Bi 6p": 0.053}}, "ground_state": {"method": "r²SCAN+rVV10", "program": "our DFT code", "energy_above_hull_meV_per_atom": 43, "magnetic_order": "none"}, "notes_on_the_results": {"notes": ["Part of La 5d lies far down, among the s bands, which pull its lower mark down to −6.0 eV, and can pull its centre too, which comes out at −1.75 eV, so neither is given as a value.", "Within 1.5 eV of the Fermi level the density of states, per eV and atom and averaged over about 0.1 eV, is highest (1.88) at the upper end of that range. Within 1.5 eV of the Fermi level it is lowest (0.37) at −0.10 eV."]}, "run_times": {"this_property": ["Our DFT code, r²SCAN+rVV10 single point with density of states (8 atoms, 8×8×8 k-mesh, 14×14×14 k-mesh for the density of states): 69 s on 16 vCPUs (AMD EPYC)."]}}